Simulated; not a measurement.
{"formula": "Y2SnF8", "space_group": "C2/m", "property": "electronic permittivity and Born charges", "method": {"name": "HSE06 perturbation theory, with the ions held, on the structure from r²SCAN", "program": "dft", "known_error": "In our tests of HSE06 on 19 crystals without moments, the electronic permittivity was typically 2% from the measured one, and at worst 35% too low."}, "notes": ["The indices and the reflectance, at normal incidence, hold well below the gap and above the vibrations, and the polarisability is by Clausius and Mossotti's relation. A single permittivity is a mean over directions, and the single index and the reflectance follow from the mean electronic permittivity. The principal indices are listed lowest first, and the birefringence is their spread.", "Tensors have x along a and y in the plane of a and b, and a Born tensor is that of the atom at its site's listed position, with a row for each direction of the field. An element's sites are numbered in the structure's order.", "The structure's stability wasn't tested in HSE06.", "The values leave out spin–orbit coupling.", "The remaining notes are on the crystal's structure and ground state.", "The gap of a halide in r²SCAN is typically 25 to 35% too narrow, by our tests."], "values": {"electronic_permittivity": 2.81, "refractive_index": 1.68, "principal_refractive_indices": [1.646, 1.674, 1.705], "birefringence": 0.059, "reflectance_below_the_gap": 0.064, "electronic_polarisability_Å3_per_formula_unit": 12.8, "electronic_permittivity_tensor": [[2.75, 0, -0.05], [0, 2.91, 0], [-0.05, 0, 2.76]], "born_charges_e": [{"site": "Y", "mean": 3.84, "tensor": [[3.82, 0, -0.17], [0, 3.91, 0], [-0.23, 0, 3.77]]}, {"site": "Sn", "mean": 3.36, "tensor": [[2.89, 0, -0.42], [0, 3.81, 0], [-0.38, 0, 3.4]]}, {"site": "F1", "mean": -1.38, "tensor": [[-0.87, 0, -0.41], [0, -1.41, 0], [-0.34, 0, -1.85]]}, {"site": "F2", "mean": -1.36, "tensor": [[-1.41, 0, -0.14], [0, -1.24, 0], [-0.13, 0, -1.43]]}, {"site": "F3", "mean": -1.27, "tensor": [[-1.35, 0, 0.31], [0, -1.25, 0], [0.24, 0, -1.21]]}, {"site": "F4", "mean": -1.51, "tensor": [[-1.64, 0, 0.62], [0, -1.91, 0], [0.64, 0, -0.99]]}]}, "structure": {"cell": {"a": 14.723, "b": 3.677, "c": 5.62, "beta": 109.8}, "sites": [["Y", "4i", 0.3193, 0, 0.3124], ["Sn", "2a", 0, 0, 0], ["F", "4i", 0.1026, 0, 0.4666], ["F", "4i", 0.1841, 0, 0.9604], ["F", "4i", 0.2867, 0, 0.6729], ["F", "4i", 0.4538, 0, 0.2114]], "relaxed_in": "r²SCAN", "starting_structure": "a calculated one from the Alexandria database"}, "ground_state": {"method": "r²SCAN", "program": "dft", "energy_above_hull_meV_per_atom": 60, "magnetic_order": "none"}, "run_times": {"this_property": ["HSE06 single point (11 atoms, 20 k-points): 10 s on 16 vCPUs (Intel Xeon).", "HSE06 DFPT permittivity and Born charges with their ground state (11 atoms, 20 k-points, further k-points of its own for the field's response): 48 s on 16 vCPUs (Intel Xeon).", "Together these used 15 vCPU-minutes."]}}